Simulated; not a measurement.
{"title": "F₂ breaking its F–F bond, on bare zinc-blende ZnS(110)", "sort": "an etchant's dissociation", "process": "chemical etching, by neutral molecules or atoms in a vacuum, with no ions, light or solvent", "equation": "the surface + F₂(g) → F (on 1 S) + F (on 1 Zn)", "notation": "A star marks an atom that is bound to the rest of the solid, a dot a dangling bond, and (g) one molecule or atom in the gas.", "surface": "bare zinc-blende ZnS(110).", "molecules": ["F₂, fluorine"], "series": [{"series": "A molecule breaks one of its bonds on a bare surface (the surface: bare zinc-blende ZnS(110))", "what_changes": "the etchant", "here": "F₂"}, {"series": "A molecule breaks one of its bonds on a bare surface (the etchant: F₂)", "what_changes": "the surface and its site", "here": "bare zinc-blende ZnS(110)"}], "method": {"slab": "The slab was cut from the bulk crystal, with 5 atomic layers and a bare, relaxed back. The lowest 2 are held. For this record DFT relaxed all but the 24 held atoms of the slab's 60 (Zn₃₀S₃₀), in a periodic cell of 11.39 by 10.74 Å at 90° (1.22 nm²) that is 22.5 Å high.", "dft": "Plane-wave PAW DFT, with a cutoff of 570 eV (around which the plane waves fade out), a 2×2 mesh of k-points shifted from Γ by 0.5 and 0.5 of a step, Gaussian smearing of 0.01 eV and a dipole correction. Each gas is one molecule in a box, at the same cutoff. Structures were converged on r²SCAN+rVV10's own forces, to 0.03 eV/Å unless a doubt says otherwise, by our optimiser, in which a learned potential only chooses the next point. Each energy is then a single point with a search for lower electronic states, magnetic ones included. The values in HSE06-D3(BJ), rev-vdW-DF2, RPBE and ωB97M-V are such single points on r²SCAN+rVV10's structures, and not those methods' own minima or saddles. RPBE has no dispersion term, so can put a state that dispersion binds, as it does a large adsorbed molecule, far too high.", "search": "Paths were searched with the potential PET-MAD (PET-MAD-S 1.6, learned from r²SCAN without spin), with D3(BJ) added. From 4 choices of reacting atoms it relaxed 80 poses with the bonds half made, tried to climb from 16 of them to saddles, and drove the bonds from 10 other starts, and found 10 paths, repeats included. The choices were of these sorts: with only F drawn to Zn; with F drawn to Zn and F to S; with F drawn to Zn and F to Zn. One of the lowest paths was then tried in DFT. A lower path, or another reaction altogether, may exist. Any barrier between the gas and the path's start wasn't searched for in DFT. Beside those counts, a second search from 40 new starts, with another learned potential, offered DFT no further path. The lowest product was sought from poses of the whole gas, and then by 434 relaxations in another learned potential, with the fragments set down at random sites or as in like cases' products. DFT relaxed 4 of the forms that those searches gave. The times that are listed leave out those searches' runs on the potentials.", "zero_point_terms": "They are harmonic, from the vibrations of 9 atoms at and around the reacting bonds, with all the others held."}, "known_errors": ["This sort of step hasn't been checked against measurements. Where 17 saddles from the same search were set against experiments, mostly for small molecules on silicon and metals, r²SCAN+rVV10's energy from the gas was off by 0.38 eV on average (70% of their mean size), and too low in 16.", "In a random 44 steps with a whole barrier, a harder search from another seed moved that by a mean 0.04 eV (3%), and lowered no highest saddle by over 0.05 eV, but in two it found only a barrier 0.3 or 0.5 eV (5 or 48%) higher. Of eight with a partial or stray path, it lowered one by 1.05 eV (75% of those barriers' mean). Of 11 with no barrier, it gave a saddle in one. ", "Energies are electronic ones, extrapolated to no smearing, with no zero-point, thermal or entropy terms and no spin–orbit coupling. They hold for this slab and coverage, and the slab's size wasn't varied for this case."], "reacting_bonds": {"mechanism_searched": "One F–F bond parts. The halves were drawn towards open atoms of the surface, but are free to end anywhere, or to part further.", "site_and_mechanism": "with F drawn to Zn and F to S", "bonds_to_break": ["F61–F62"], "pairs_that_the_search_drew_together": ["Zn49–F61", "S56–F62"]}, "outcome": "No barrier was found along this path. DFT followed it downhill to the reacted state. It starts 0.11 eV below the reactants apart, with the gas's nearest atom 3.3 Å from one of the surface's. The lowest product found with no halogen in an anion's site and no new bond between anions is another form of F (on 1 S) + F (on 1 Zn). DFT also met a lower product, in which F61 has taken S60's site and the surface's S59 and S60 have bonded, for a reaction energy of -4.80 eV in r²SCAN+rVV10.", "values": [{"quantity": "barrier from the path's start to its end", "definition": "No saddle was found, in r²SCAN+rVV10. The other methods didn't test that.", "eV": {"r²SCAN+rVV10": 0.0}}, {"quantity": "reaction energy", "definition": "The energy of the path's end less that of the reactants apart. It's negative where the step releases energy. The product is the minimum in which this path ends, and may not be the lowest.", "eV": {"r²SCAN+rVV10": -3.37, "HSE06-D3(BJ)": -3.23, "rev-vdW-DF2": -3.28, "RPBE": -2.83, "ωB97M-V": -3.34}, "agreement": "The slab's 4 methods with dispersion agree on the sign, and span 0.14 eV, or 4% of r²SCAN+rVV10's value. RPBE, without dispersion, has the same sign as r²SCAN+rVV10.", "zero_point_term_to_add_eV": {"r²SCAN+rVV10": 0.03}}, {"quantity": "reaction energy to the lowest product found", "definition": "The energy of the same bond's splitting, to the lowest product of a separate search over sites and conformers, which a learned potential proposed and DFT relaxed. No path to that product was calculated. This case's series take this value. In it F61 is bonded to S58; F62 is bonded to Zn53. The lowest product also has Zn53–S58 parted, which its energy includes.", "eV": {"r²SCAN+rVV10": -3.89, "HSE06-D3(BJ)": -3.66, "rev-vdW-DF2": -3.76, "RPBE": -3.15, "ωB97M-V": -3.89}, "agreement": "The slab's 4 methods with dispersion agree on the sign, and span 0.23 eV, or 6% of r²SCAN+rVV10's value. RPBE, without dispersion, has the same sign as r²SCAN+rVV10."}], "states": {"about": "All of these are r²SCAN+rVV10's, unless a key names another method. An atom's number is its place in the cell, and a bonded neighbour is any atom within about 1.3 times the sum of the covalent radii, which at a saddle can be a mere contact. Energies count from the surface before the step, with any arriving gas far away. A slab's gap and edges are those of the whole thin slab at its k-points, surface states and underside included, so they aren't the material's own. Those points omit Γ, so they can overstate even the slab's gap, and serve only to compare states. Where a molecule has no bound empty level, its LUMO is a state of its box. The dipole is the whole cell's, and is positive where its positive end is on top.", "in_order": [{"state": "the surface before the step", "is": "a minimum", "bonded_neighbours_Å": {"Zn49": "S56 2.25, S60 2.25, S43 2.27", "S56": "Zn51 2.25, Zn49 2.25, Zn39 2.31"}, "bader_charges_e": {"Zn49": 0.93, "S56": -0.91}, "gap_eV": {"r²SCAN+rVV10": 3.61, "HSE06-D3(BJ)": 4.31}, "band_edges_from_the_vacuum_eV": {"r²SCAN+rVV10": {"highest_filled": -6.5, "lowest_empty": -2.9}, "HSE06-D3(BJ)": {"highest_filled": -6.94, "lowest_empty": -2.63}}, "dipole_e_Å": 0.0}, {"state": "the arriving gas", "is": "a molecule of F₂", "lengths_Å": {"F61–F62": 1.4}, "bonded_neighbours_Å": {"F61": "F62 1.40", "F62": "F61 1.40"}, "bader_charges_e": {"F61": 0.0, "F62": 0.0}, "homo_lumo_gap_eV": {"r²SCAN+rVV10": 4.73, "HSE06-D3(BJ)": 7.19}}, {"state": "the path's start", "is": "no minimum, but the point from which DFT's free relaxation began, as the potential's search placed it", "energy_eV": -0.11, "lengths_Å": {"F61–F62": 1.4, "Zn49–F61": 3.29, "S56–F62": 3.52}}, {"state": "the path's end", "is": "a minimum", "energy_eV": -3.37, "lengths_Å": {"F61–F62": 2.76, "Zn49–F61": 4.07, "S56–F62": 3.54}, "bonded_neighbours_Å": {"Zn49": "F62 1.82, S60 2.32, S56 2.33, S43 2.43", "S56": "Zn51 2.22, Zn39 2.25, Zn49 2.33", "F61": "S55 1.61", "F62": "Zn49 1.82"}, "bader_charges_e": {"Zn49": 1.11, "S56": -0.91, "F61": -0.64, "F62": -0.77, "sum over the atoms from the gas": -1.41}, "gap_eV": {"r²SCAN+rVV10": 2.4, "HSE06-D3(BJ)": 3.4}, "dipole_e_Å": -0.3, "other_bonds_since_the_reactants": "Zn49–F62 and S55–F61 formed"}]}, "structures": {"about": "Positions in Å of the reacting groups and the atoms that hold them, with the vacuum along +z. The minima and saddles are r²SCAN+rVV10's. The slab is periodic in its plane, so two bonded atoms may be printed a cell apart.", "the path's start": "Zn39 5.70 8.07 11.90; S43 3.80 12.08 11.83; Zn49 3.81 10.37 13.34; Zn51 7.60 10.37 13.31; S55 5.70 14.67 13.87; S56 5.71 9.29 13.86; S60 1.91 9.30 13.87; F61 4.55 11.45 16.36; F62 4.47 10.22 17.02", "the path's end": "Zn39 5.65 8.17 11.94; S43 3.78 12.03 11.81; Zn49 3.80 10.68 13.84; Zn51 7.55 10.33 13.39; S55 5.72 14.91 13.57; S56 5.67 9.28 13.90; S60 1.94 9.30 13.89; F61 5.90 14.00 14.89; F62 3.86 12.15 14.92"}, "run_times": ["search for the step's paths with the learned potential PET-MAD and D3(BJ) (62 atoms): 522 s on 16 vCPUs (AMD EPYC).", "starts for a second search with the learned potential PET-MAD and D3(BJ) (62 atoms): 129 s on 8 vCPUs (Intel Xeon).", "searches for saddles and their ends with a learned potential, and not DFT (62 atoms): 25 s on one shared H100.", "r²SCAN+rVV10 relaxation, with the learned potential PET-MAD choosing the steps, 6 runs (60 to 62 atoms): 62 to 508 s each on 16 vCPUs (AMD EPYC 9755, Intel Xeon, Intel Xeon 6975P-C).", "r²SCAN+rVV10 single point, with a search for lower electronic states, 8 runs (60 to 62 atoms): 93 to 2,412 s each on 16 vCPUs (AMD EPYC, AMD EPYC 9755, Intel Xeon, Intel Xeon 6975P-C).", "r²SCAN+rVV10 relaxation of a molecule in the DFT code, with the learned potential PET-MAD choosing the steps (2 atoms): 16 s on 8 vCPUs (AMD EPYC).", "r²SCAN+rVV10 single point of a molecule in the DFT code, with a search for lower electronic states (2 atoms): 18 s on 8 vCPUs (AMD EPYC).", "r²SCAN+rVV10 search for saddles and their ends in the DFT code, with the learned potential PET-MAD choosing the steps (62 atoms): 199 s on 16 vCPUs (AMD EPYC).", "rev-vdW-DF2 single point, with a search for lower electronic states, 3 runs (60 to 62 atoms): 78 to 172 s each on 16 vCPUs (AMD EPYC, Intel Xeon, Intel Xeon 6975P-C).", "RPBE single point, with a search for lower electronic states, 3 runs (60 to 62 atoms): 42 to 88 s each on 16 vCPUs (AMD EPYC, Intel Xeon, Intel Xeon Platinum 8488C).", "HSE06-D3(BJ) single point, with a search for lower electronic states, 2 runs (60 to 62 atoms): 17 to 22 s each on one H100.", "ωB97M-V single point, with a search for lower electronic states, 2 runs (60 to 62 atoms): 45 to 54 s each on one H100.", "rev-vdW-DF2 single point of a molecule in the DFT code, with a search for lower electronic states (2 atoms): 8 s on 8 vCPUs (AMD EPYC).", "RPBE single point of a molecule in the DFT code, with a search for lower electronic states (2 atoms): 5 s on 8 vCPUs (AMD EPYC).", "HSE06-D3(BJ) single point of a molecule in the DFT code, with a search for lower electronic states (2 atoms): 14 s on 8 vCPUs (AMD EPYC).", "ωB97M-V single point of a molecule in the DFT code, with a search for lower electronic states (2 atoms): 33 s on 8 vCPUs (AMD EPYC).", "HSE06-D3(BJ) single point, with a search for lower electronic states (62 atoms): 1,173 s on 16 vCPUs (Intel Xeon).", "ωB97M-V single point, with a search for lower electronic states (62 atoms): 1,874 s on 16 vCPUs (AMD EPYC).", "r²SCAN+rVV10 force constants by finite differences in the DFT code, 2 runs (60 to 62 atoms): 661 to 1,061 s each on 16 vCPUs (AMD EPYC 9755, Intel Xeon 6975P-C).", "r²SCAN+rVV10 force constants by finite differences in the DFT code (2 atoms): 20 s on 8 vCPUs (AMD EPYC)."]}